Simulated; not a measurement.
{"formula": "CuAlO(AsO4)", "space_group": "P2_1/c", "property": "altermagnetism and spin splitting", "method": {"name": "r²SCAN", "program": "dft", "known_error": "Its classing of a given order agreed with a second analysis for all 137 antiferromagnets in our tests, so it is as sure as the calculated order and structure."}, "notes": ["In the calculated order, spins are opposed in all of the Cu–Cu pairs at 3.06 Å and in none at 3.60 Å. The real crystal's pattern can be another.", "The remaining notes are on the crystal's structure and ground state.", "r²SCAN can choose the wrong magnetic order, or give one to a crystal that really has none."], "caution": "The crystal's structure or ground state is in some doubt; see the notes after the results.", "values": {"is_altermagnet": false, "largest_spin_moment_within_a_sphere_μB": 0.7, "best_other_order_less_best_altermagnet_meV_per_magnetic_atom": -21}, "structure": {"cell": {"a": 7.331, "b": 10.206, "c": 5.642, "beta": 100.26}, "sites": [["Cu", "4e", 0.0395, 0.1403, 0.0898], ["Al", "4e", 0.3535, 0.178, 0.5632], ["As", "4e", 0.2267, 0.6099, 0.9222], ["O", "4e", 0.0678, 0.6941, 0.0416], ["O", "4e", 0.1279, 0.5406, 0.6533], ["O", "4e", 0.2632, 0.2224, 0.2661], ["O", "4e", 0.3045, 0.0125, 0.6131], ["O", "4e", 0.405, 0.7032, 0.8757]], "relaxed_in": "r²SCAN", "starting_structure": "a measured one from the Crystallography Open Database"}, "ground_state": {"method": "r²SCAN", "program": "dft", "energy_above_hull_meV_per_atom": 0, "magnetic_order": "antiferromagnetic"}, "notes_on_the_results": {"notes": ["It isn't an altermagnet, since an inversion takes one spin's atoms to the other's, which makes the two spins' bands the same at every k-point. Of the orders that were searched, the best altermagnet lies 21 meV per Cu higher. That compares the best order of each sort on the structure and k-points of the search's rougher runs, and so leaves out what each gains by relaxing.", "The remaining notes are on the crystal's structure and ground state.", "Without a U, the gap in r²SCAN of a compound with moments on an open d shell can be several times too narrow."]}}